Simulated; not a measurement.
{"formula": "MnRh2Zn", "space_group": "Fm-3m", "property": "magnetocrystalline anisotropy and orbital moments", "method": {"name": "r²SCAN with spin–orbit coupling, in the projected form, by second variation, summed by tetrahedra", "program": "dft", "known_error": "On 20 ferromagnetic metals in our tests, given their measured structures and orders, it had the measured easy direction for 16 and the anisotropy constant within a factor of two for 10, but another order can reverse its sign. r²SCAN has no unique form for spins that can tilt. On 60 random magnets with small cells, in the DFT code but with smearing, older PAW data and coarser k-meshes, the spin–orbit part in its multicollinear form, which we trust less, differed from the projected form's by a median of 21%, and had the other sign for 6. In the projected form, second variation came within 10% of self-consistent runs for 56 of the 58 of those that had both."}, "notes": ["In the calculated order, spins are opposed in half of the Mn–Mn pairs at 4.24 Å and in all at 6.00 Å. The real crystal's pattern can be another.", "The anisotropy is for 0 K, and includes the dipolar energy. We haven't tested the orbital moments against measurements.", "The remaining notes are on the crystal's structure and ground state.", "r²SCAN can give a metal moments that are too large, or that the real one lacks, and can choose the wrong order."], "caution": "The crystal's structure or ground state is in some doubt; see the notes after the results.", "values": {"anisotropy_constant_MJ_per_m3": 2.36, "anisotropy_energy_meV_per_magnetic_atom": 0.8, "easy_axis": "[1 1 −1]", "direction_is_clear_of_the_k_point_error": true, "orbital_moments_μB": {"spins along [1 1 −1]": {"Mn": 0.024, "Rh": -0.009}, "spins along [1 −1 0]": {"Mn": 0.026, "Rh": 0.005}}}, "structure": {"cell": {"a": 6.003}, "sites": [["Mn", "4a", 0, 0, 0], ["Rh", "8c", 0.25, 0.25, 0.25], ["Zn", "4b", 0.5, 0.5, 0.5]], "relaxed_in": "r²SCAN", "starting_structure": "a calculated one from the Open Quantum Materials Database"}, "ground_state": {"method": "r²SCAN", "program": "dft", "energy_above_hull_meV_per_atom": 0, "magnetic_order": "antiferromagnetic"}, "notes_on_the_results": {"notes": ["Spin–orbit coupling is added to the collinear state by second variation. In r²SCAN the spin moments within atomic spheres are Mn ±3.74, Rh ±0.14 μB.", "The easy axis is [1 1 −1]. Spins at right angles to it, along [1 −1 0], cost 0.80 meV per magnetic atom more, so K = 2.36 MJ/m³, to within about 0.08 from the k-points and how they are summed. The order has less symmetry than the crystal, and this is for the domain whose spins are reversed by the shortest step along [110] and kept by that along [011].", "In meV per magnetic atom, the energy along [1 −1 0] less that along [1 1 −1] is made of +0.88 from spin–orbit coupling in second variation with smearing, +0.01 from removing the smearing and −0.10 from the dipolar fields between the atoms (without a sample's shape). Half the change in each element's spin–orbit energy is Mn +0.07, Rh +0.78, Zn +0.01. That splits what two elements cause together equally between them, and would add up to the first part if second order were exact.", "Orbital moments are means over a site's atoms, projected on orthogonalised (Löwdin) atomic orbitals, in second variation, and positive where parallel to the atom's spin.", "The dipolar part is summed over the spin density of the run without spin–orbit coupling. It leaves out each atom's field on itself, taking an atom to be all the points that lie nearest to it.", "In its projected form, r²SCAN sees the spin density only along the direction that is being tested, so a tilt of the spins away from that direction has no exchange field.", "The finest k-mesh has 3,136 points. The directions' energies are summed on it by tetrahedra, which have no smearing but converge more slowly with the k-mesh. The density, the spin and orbital moments and the elements' shares have a Gaussian smearing of 0.1 eV. The PAW data and the cutoff, of 528 eV, are the defaults of the DFT code.", "The remaining notes are on the crystal's structure and ground state.", "In its magnetic order, a distortion strains the crystal by up to 0.2%, which is averaged out in the structure that is given."]}, "run_times": {"this_property": ["r²SCAN single point (8 atoms, 392 k-points, spin-polarised): 19 s on 4 vCPUs (Intel Xeon).", "NumPy and SciPy, dipolar sum over the spin density: 5 s on 4 vCPUs (Intel Xeon).", "r²SCAN single point with force-theorem magnetic anisotropy, continued from the converged state, 2 runs (8 atoms, 392 k-points, spin-polarised): 85 s and 4.5 min (3,136-point k-mesh for the non-self-consistent bands) on 4 vCPUs (Intel Xeon).", "Together these used 25 vCPU-minutes."]}}